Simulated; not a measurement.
{"formula": "RbPrSe2", "space_group": "R-3m", "property": "band gap", "method": {"name": "HSE06, without phonons or spin–orbit coupling", "program": "our DFT code", "known_error": "In our tests on six semiconductors with 4f electrons in the core, HSE06's gap was narrower than the measured one, mostly an edge of absorption, by 0.35 eV on average and by up to 0.6."}, "notes": ["Real 4f levels can lie within the gap, and absorb light below it.", "Coordinates of k are in the reciprocal axes of the conventional cell.", "The remaining notes are on the crystal's structure and ground state.", "Pr is calculated as trivalent, with its 4f electrons held in the core, so their moment and levels are left out. Its PAW file is pslibrary's, regenerated with an added f projector that was set by agreement with VASP."], "values": {"band_gap_eV": 2.65, "gap_type": "indirect", "valence_top_at": "Γ", "conduction_bottom_at": "zone-boundary point k = (0, 0.5, 1)", "least_direct_gap_eV": 3.22, "least_direct_gap_at": "zone-boundary point k = (0, 0.5, 1)"}, "structure": {"cell": {"a": 4.37, "c": 23.75}, "sites": [["Rb", "3a", 0, 0, 0], ["Pr", "3b", 0, 0, 0.5], ["Se", "6c", 0, 0, 0.2351]], "relaxed_in": "r²SCAN+rVV10", "starting_structure": "a measured one from the Crystallography Open Database"}, "ground_state": {"method": "r²SCAN+rVV10", "program": "our DFT code", "energy_above_hull_meV_per_atom": 0, "band_gap_eV": 2.17, "magnetic_order_without_4f_moments": "none"}, "run_times": {"this_property": ["Our DFT code, HSE06 single point with band energies (4 atoms, 81 k-points, bands at 3 k-points): 34 s on 16 vCPUs (AMD EPYC)."]}}